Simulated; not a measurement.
{"formula": "YFe2As2", "space_group": "I4/mmm", "property": "altermagnetism and spin splitting", "method": {"name": "r²SCAN", "program": "dft", "known_error": "Its classing of a given order agreed with a second analysis for all 137 antiferromagnets in our tests, so it is as sure as the calculated order and structure."}, "notes": ["These values belong to the calculated collinear order, which may well not be the real one, and another order would have others.", "The remaining notes are on the crystal's structure and ground state.", "r²SCAN puts the magnetic metals Cr, Fe and Co too low in energy beside many of their compounds, so one that has been made can seem unstable, most of all where that element is among its competing phases.", "In square sheets of Fe in tetrahedra, r²SCAN gives moments that are too large, and often a gap. Real crystals with such sheets are mostly metals, with smaller moments or, as in FeSe and LiFeAs, no magnetic order.", "r²SCAN can give a metal moments that are too large, or that the real one lacks, and can choose the wrong order."], "caution": "The crystal's structure or ground state is in some doubt; see the notes after the results.", "structure": {"cell": {"a": 3.767, "c": 12.371}, "sites": [["Y", "2a", 0, 0, 0], ["Fe", "4d", 0, 0.5, 0.25], ["As", "4e", 0, 0, 0.3775]], "relaxed_in": "r²SCAN", "starting_structure": "a calculated one from the Alexandria database"}, "values": {"is_altermagnet": false, "largest_spin_moment_within_a_sphere_μB": 2.87}, "ground_state": {"method": "r²SCAN", "program": "dft", "energy_above_hull_meV_per_atom": 154, "magnetic_order": "antiferromagnetic"}, "notes_on_the_results": {"notes": ["In the calculated order, spins are opposed in 1/4 of the Fe–Fe pairs at 2.66 Å and in half at 3.77 Å. The real crystal's pattern can be another.", "It isn't an altermagnet, since a translation takes one spin's atoms to the other's, which makes the two spins' bands the same at every k-point. None of the orders that were searched is one.", "The remaining notes are on the crystal's structure and ground state.", "The crystal's relaxation moved far from the starting structure.", "In its magnetic order, a distortion strains the crystal by up to 0.6% and shifts atoms by up to 0.09 Å, which is averaged out in the structure that is given."]}}